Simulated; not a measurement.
{"material": "amorphous SiO₂/largely crystalline HfO₂ with an oxide layer of Mg", "family": "dipole layers between amorphous silica and largely crystalline hafnia", "design": {"dopant": "Mg", "codopant": null, "share": 50}, "added_cations_1e14_per_cm2": {"Mg": 7.26}, "method": "Learned potentials made this structure. NEP89 quenched the two films, and PET-MAD relaxed them, and then, with every mass set to 25 u, melted the middle of the stack at 5000 K, held it at 3200 K for 4.5 ps, cooled it to 1400 K in 9 ps and then to 100 K, and relaxed it. r²SCAN at 500 eV (PAW, Γ point, dipole correction) then relaxed it for up to 12 steps, towards 0.12 eV/Å. Atoms tagged 0 stayed where the potentials put them, and those tagged 2 moved as one body. A threshold shift is the vacuum step of a blank, which is the same stack with a layer of HfO₂, less this stack's.", "check_against_measurements": "This method missed its check: for six elements, differences between mean shifts were 0.32 V off, where 0.25 was allowed and predicting no change gives 0.44. That supports a large change's direction, and not its size. The other quantities are unchecked.", "limits": "There is no silicon channel, gate metal or fixed charge, and the layer was put at the interface by hand. The potentials have no explicit long-range electrostatics. PET-MAD's energies favour large dipoles more than r²SCAN's do, so it probably exaggerates differences between layers. The slab's free faces can set its gap.", "note": "This is one small glass. Its step scatters by about 0.8 V from glass to glass, so only the mean of many is a prediction. A state's shares are as the DFT code divides it among the atoms, and another division would give other shares.", "caution": "Some of these results are doubtful; see the notes after them.", "zero_of_the_shifts": "The blank only adds HfO₂ to HfO₂, which should shift nothing, yet its vacuum step lies 0.26 ± 0.05 V from that of the stack with no layer, for an unknown cause. So the zero of these shifts is unsure by about that much, and those from the blank were mostly more negative than the measured ones.", "threshold_shift_of_all_cells_V": {"mean": -0.404, "standard_error": 0.085, "cells": 128, "mean_from_the_stack_with_no_layer": -0.139}, "r2SCAN": {"vacuum_step_hafnia_less_silica_eV": -0.878, "slab_gap_eV": 4.263, "highest_filled_state_shares": {"O": 0.94, "Si": 0.0, "Hf": 0.05, "Mg": 0.01}, "lowest_empty_state_shares": {"O": 0.39, "Si": 0.0, "Hf": 0.61, "Mg": 0.0}, "threshold_shift_V": -0.212, "largest_force_left_eV_per_angstrom": 0.076, "dopants": {"Mg": {"effective_coordination_number": 4.59, "oxygen_bond_angstrom": 2.043, "share_of_its_oxygens_on_Si": 0.56, "share_of_its_oxygens_on_Hf": 0.59}}, "Si_O_Si_bridges": 41, "oxygens_on_one_Si": 14, "O_O_bonds": 0}, "structure_from_the_learned_potentials": {"cell_angstrom": [10.5, 10.5, 28.0], "elements": "O O O Si O O Si Si O O O O O O Si O O Si Si O O O Si O O Si Si Si Si O O O Si Si O O O O O O O O O Si O Si O O O O O O Si Si Si O Si O Si O Si O O Si O Si Si O O O O O O O Hf Hf O O O Hf O O O Hf O Hf Hf O O O O Hf O Hf O O Hf O Hf O Hf O O Hf O Hf O O O O O O Hf O O O O Hf Hf Hf O O O O O Hf O Hf O O O Hf Hf Hf O O Hf O Hf O O O O O O O Mg Mg O Mg Mg Mg Mg O O Mg O O Mg O", "tags": "0101010001001100011110011111000000101000011100110011001110000000111100112121111221111222211111112111122221221222211122112221111212112112212211211111111111111111", "positions_angstrom": [[1.491, 1.993, 8.79], [2.714, 3.824, 10.476], [9.067, 2.102, 5.284], [2.489, 6.888, 13.421], [9.126, 8.83, 7.441], [2.817, 5.439, 12.667], [10.117, 4.784, 8.165], [3.852, 3.66, 6.453], [1.049, 8.034, 7.508], [6.502, 9.184, 12.238], [8.272, 7.332, 5.441], [5.706, 0.946, 8.011], [7.406, 2.14, 9.71], [0.362, 10.045, 9.14], [5.2, 6.271, 7.067], [8.322, 10.027, 5.246], [3.523, 3.583, 8.013], [0.746, 0.98, 9.816], [2.357, 4.016, 12.033], [0.686, 3.934, 12.116], [7.572, 7.54, 10.44], [2.605, 4.09, 5.54], [10.39, 8.672, 8.444], [1.451, 0.425, 11.228], [9.441, 6.031, 11.735], [8.466, 2.036, 10.911], [6.64, 8.877, 10.66], [9.868, 4.525, 11.336], [1.323, 4.971, 5.915], [8.034, 4.657, 5.638], [4.728, 7.453, 6.061], [4.507, 6.543, 8.515], [7.152, 0.854, 8.762], [3.943, 8.838, 6.357], [2.76, 8.325, 10.245], [4.949, 4.838, 6.363], [10.128, 4.617, 9.749], [9.481, 3.463, 7.461], [6.614, 1.457, 5.565], [8.233, 0.871, 7.543], [0.058, 4.29, 5.175], [5.162, 8.678, 10.049], [2.83, 2.662, 12.919], [3.935, 7.967, 9.205], [1.112, 4.947, 7.543], [1.286, 8.006, 5.896], [9.928, 1.736, 10.319], [3.797, 1.494, 9.891], [4.82, 10.1, 5.93], [6.773, 6.34, 7.328], [8.613, 3.513, 11.664], [10.174, 7.65, 9.706], [9.26, 3.594, 5.844], [5.319, 1.043, 6.42], [2.974, 2.694, 9.276], [3.778, 7.654, 14.009], [4.259, 1.736, 13.48], [9.29, 6.03, 7.526], [9.034, 8.709, 5.817], [0.013, 8.662, 5.167], [8.076, 6.075, 6.444], [2.578, 8.879, 5.507], [1.52, 6.485, 5.418], [8.101, 0.973, 5.92], [9.519, 8.633, 11.902], [1.68, 5.739, 16.028], [9.093, 7.425, 10.956], [1.495, 7.872, 12.647], [3.565, 8.89, 7.936], [4.25, 2.17, 6.024], [3.968, 0.22, 12.885], [8.102, 1.049, 12.091], [6.879, 5.55, 22.126], [6.952, 2.389, 16.723], [4.167, 5.787, 22.226], [4.623, 9.15, 18.632], [7.683, 0.577, 14.737], [1.363, 6.513, 14.63], [9.636, 3.919, 18.439], [4.283, 1.884, 22.266], [8.191, 0.435, 22.268], [0.146, 9.54, 16.528], [0.359, 2.037, 20.125], [9.676, 9.268, 18.487], [2.017, 4.135, 15.838], [6.948, 7.477, 21.44], [1.384, 3.743, 20.657], [5.245, 7.5, 22.659], [10.464, 3.667, 22.245], [2.934, 6.467, 16.7], [4.683, 4.317, 17.283], [0.822, 1.281, 13.327], [10.236, 10.159, 13.733], [9.582, 0.531, 15.608], [8.245, 1.482, 19.909], [0.385, 5.578, 16.982], [9.541, 9.257, 22.061], [2.328, 1.975, 17.514], [3.798, 5.83, 18.512], [8.476, 0.223, 17.381], [8.357, 2.36, 18.11], [8.007, 8.235, 22.833], [8.294, 6.36, 20.295], [9.157, 5.287, 21.82], [5.674, 2.134, 20.833], [0.888, 3.478, 17.46], [2.697, 2.293, 21.184], [4.877, 5.574, 20.411], [3.457, 9.44, 17.012], [2.312, 5.199, 21.663], [2.961, 0.176, 22.425], [8.466, 9.19, 20.351], [6.369, 4.055, 20.678], [10.06, 2.085, 16.806], [3.414, 9.872, 20.087], [2.768, 7.153, 19.483], [10.24, 6.947, 22.306], [4.156, 9.114, 21.895], [7.401, 7.53, 15.964], [7.542, 2.348, 13.725], [4.614, 3.834, 22.74], [5.475, 0.194, 22.386], [8.002, 3.474, 21.724], [2.178, 4.324, 18.861], [0.07, 7.547, 19.007], [9.335, 6.043, 18.479], [7.061, 3.929, 18.872], [9.368, 1.979, 21.603], [7.26, 4.003, 14.632], [0.189, 0.529, 22.213], [8.058, 5.655, 16.895], [6.532, 4.476, 16.43], [6.811, 0.294, 20.76], [1.883, 0.105, 16.981], [5.945, 8.997, 15.616], [2.86, 7.527, 22.121], [1.67, 0.397, 20.692], [5.92, 6.246, 15.552], [1.276, 7.004, 20.914], [5.781, 8.948, 20.492], [5.132, 7.31, 18.001], [0.043, 5.332, 20.285], [0.818, 8.973, 21.029], [5.962, 0.06, 18.502], [5.671, 2.284, 12.935], [8.573, 8.101, 14.519], [5.072, 9.176, 13.678], [3.608, 2.974, 16.386], [7.308, 10.05, 9.719], [1.044, 8.797, 11.061], [4.424, 7.557, 15.955], [8.248, 9.727, 13.118], [6.547, 0.345, 16.536], [8.409, 7.929, 17.694], [9.738, 2.173, 14.026], [3.558, 10.43, 10.938], [4.273, 1.767, 15.077], [0.968, 10.363, 18.786], [10.394, 8.117, 13.815], [1.427, 0.934, 15.12]]}, "structure_after_r2SCAN": {"cell_angstrom": [10.5, 10.5, 28.0], "elements": "O O O Si O O Si Si O O O O O O Si O O Si Si O O O Si O O Si Si Si Si O O O Si Si O O O O O O O O O Si O Si O O O O O O Si Si Si O Si O Si O Si O O Si O Si Si O O O O O O O Hf Hf O O O Hf O O O Hf O Hf Hf O O O O Hf O Hf O O Hf O Hf O Hf O O Hf O Hf O O O O O O Hf O O O O Hf Hf Hf O O O O O Hf O Hf O O O Hf Hf Hf O O Hf O Hf O O O O O O O Mg Mg O Mg Mg Mg Mg O O Mg O O Mg O", "tags": "0101010001001100011110011111000000101000011100110011001110000000111100112121111221111222211111112111122221221222211122112221111212112112212211211111111111111111", "positions_angstrom": [[1.491, 1.993, 8.79], [2.706, 3.859, 10.43], [9.067, 2.102, 5.284], [2.522, 7.003, 13.291], [9.126, 8.83, 7.441], [2.811, 5.541, 12.538], [10.117, 4.784, 8.165], [3.852, 3.66, 6.453], [1.049, 8.034, 7.508], [6.556, 9.213, 12.167], [8.272, 7.332, 5.441], [5.706, 0.946, 8.011], [7.368, 2.163, 9.688], [0.363, 10.049, 9.146], [5.2, 6.271, 7.067], [8.322, 10.027, 5.246], [3.523, 3.583, 8.013], [0.705, 1.014, 9.802], [2.394, 4.076, 11.986], [0.716, 3.905, 12.101], [7.648, 7.523, 10.423], [2.605, 4.09, 5.54], [10.39, 8.672, 8.444], [1.451, 0.519, 11.2], [9.564, 6.088, 11.754], [8.422, 2.124, 10.903], [6.715, 8.862, 10.61], [9.909, 4.571, 11.326], [1.323, 4.971, 5.915], [8.034, 4.657, 5.638], [4.728, 7.453, 6.061], [4.507, 6.543, 8.515], [7.152, 0.854, 8.762], [3.943, 8.838, 6.357], [2.856, 8.444, 10.274], [4.949, 4.838, 6.363], [10.189, 4.652, 9.743], [9.481, 3.463, 7.461], [6.614, 1.457, 5.565], [8.233, 0.871, 7.543], [0.058, 4.29, 5.175], [5.283, 8.634, 9.937], [2.895, 2.754, 12.877], [3.982, 7.989, 9.205], [1.112, 4.947, 7.543], [1.286, 8.006, 5.896], [9.872, 1.744, 10.293], [3.818, 1.521, 9.87], [4.82, 10.1, 5.93], [6.773, 6.34, 7.328], [8.619, 3.619, 11.574], [10.229, 7.644, 9.694], [9.26, 3.594, 5.844], [5.319, 1.043, 6.42], [2.971, 2.703, 9.267], [3.829, 7.751, 13.85], [4.308, 1.81, 13.423], [9.29, 6.03, 7.526], [9.034, 8.709, 5.817], [0.013, 8.662, 5.167], [8.076, 6.075, 6.444], [2.578, 8.879, 5.507], [1.52, 6.485, 5.418], [8.101, 0.973, 5.92], [9.552, 8.723, 11.835], [1.753, 5.85, 15.881], [9.163, 7.455, 10.961], [1.522, 8.004, 12.561], [3.565, 8.89, 7.936], [4.25, 2.17, 6.024], [4.027, 0.305, 12.82], [8.054, 1.196, 12.121], [6.993, 5.734, 21.914], [7.218, 2.574, 16.216], [4.281, 5.971, 22.014], [4.7, 9.308, 18.425], [7.718, 0.559, 14.634], [1.41, 6.627, 14.5], [9.687, 4.061, 18.242], [4.397, 2.068, 22.053], [8.305, 0.619, 22.056], [0.23, 9.663, 16.332], [0.474, 2.235, 19.901], [9.791, 9.42, 18.314], [2.09, 4.252, 15.676], [7.062, 7.661, 21.227], [1.499, 3.927, 20.444], [5.359, 7.684, 22.446], [10.578, 3.851, 22.033], [3.005, 6.594, 16.533], [4.793, 4.481, 17.061], [0.798, 1.499, 13.213], [10.284, 10.334, 13.589], [9.598, 0.639, 15.478], [8.359, 1.663, 19.697], [0.459, 5.706, 16.825], [9.655, 9.441, 21.849], [2.417, 2.116, 17.377], [3.907, 5.982, 18.323], [8.522, 0.366, 17.253], [8.418, 2.524, 17.881], [8.121, 8.419, 22.62], [8.408, 6.544, 20.082], [9.271, 5.47, 21.607], [5.788, 2.317, 20.62], [0.96, 3.588, 17.301], [2.811, 2.477, 20.971], [4.991, 5.758, 20.199], [3.502, 9.58, 16.831], [2.427, 5.383, 21.45], [3.076, 0.36, 22.213], [8.58, 9.374, 20.138], [6.483, 4.239, 20.465], [10.178, 2.159, 16.699], [3.518, 10.057, 19.88], [2.913, 7.351, 19.274], [10.354, 7.13, 22.093], [4.27, 9.297, 21.683], [7.439, 7.721, 15.851], [7.514, 2.473, 13.821], [4.728, 4.018, 22.528], [5.589, 0.378, 22.173], [8.116, 3.658, 21.512], [2.292, 4.499, 18.652], [0.194, 7.707, 18.806], [9.44, 6.211, 18.273], [7.096, 4.005, 18.627], [9.482, 2.162, 21.39], [7.255, 4.311, 14.305], [0.303, 0.713, 22.0], [8.122, 5.825, 16.702], [6.606, 4.706, 16.136], [6.925, 0.478, 20.547], [1.953, 0.27, 16.781], [5.958, 9.147, 15.484], [2.974, 7.711, 21.909], [1.784, 0.581, 20.48], [5.973, 6.451, 15.343], [1.39, 7.188, 20.702], [5.895, 9.132, 20.28], [5.245, 7.47, 17.79], [0.147, 5.502, 20.062], [0.932, 9.157, 20.816], [5.988, 0.279, 18.275], [5.695, 2.404, 12.891], [8.648, 8.285, 14.449], [5.137, 9.275, 13.572], [3.694, 3.11, 16.262], [7.384, 10.054, 9.698], [1.054, 8.912, 10.998], [4.465, 7.709, 15.796], [8.281, 9.855, 13.028], [6.567, 0.472, 16.334], [8.508, 8.079, 17.547], [9.698, 2.32, 14.011], [3.538, 10.48, 10.925], [4.362, 1.811, 15.029], [1.051, 10.535, 18.588], [10.477, 8.309, 13.789], [1.504, 1.119, 14.942]]}, "notes_on_the_results": {"known_limit": "The melt's height was fixed by an assumed volume for each oxide, mostly near its crystal's, so the added thickness largely repeats that input, and says little about which volumes suit a glass. Also, the blank's own HfO₂ opens about two Si–O–Si bridges a cell, and leaves about four more oxygens on one Si, so a gain in bridges against the blank needn't mean that a layer makes any. "}, "run_times": ["melt and quench of 2 cells with the learned potential PET-MAD, 64 runs (160 atoms): 1,959 to 4,689 s each on 4 vCPUs (AMD EPYC, Intel Xeon).", "r²SCAN relaxation, 128 runs (160 atoms): 95 to 532 s each on 16 vCPUs (AMD EPYC, Intel Xeon).", "HSE06 single point, 4 runs (160 atoms): 400 to 609 s each on 16 vCPUs (AMD EPYC, Intel Xeon)."]}